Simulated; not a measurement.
{"formula": "TlRuBr6", "space_group": "C2/m", "property": "one free layer's structure and bands, and the energy to peel it off the crystal", "method": {"name": "r²SCAN+rVV10, with HSE06 for the gap that is marked so", "program": "dft", "known_error": "Layers with moments or a Hubbard U are all but untested against measurement, and in our tests of r²SCAN+rVV10 on others its exfoliation energies lay within the wide scatter of measurements for three crystals and 35% under the one measurement for a fourth, the gaps of 11 monolayers were on average a fifth narrower than tunnelling spectra give on a substrate (which itself narrows them), and the ionisation energies of three dichalcogenides were within 0.15 eV of the usual values on a substrate, so that with the narrow gaps their affinities came out 0.4 to 0.6 eV too large, while wide-gap BN's ionisation energy was 1.5 eV too small. Those tests were all without HSE06."}, "notes": ["The gap is called direct or indirect in the zone of the layer's magnetic cell.", "The layer's other figures leave out spin–orbit coupling.", "The free layer keeps the order of spins that it has within the crystal, and no other was tried.", "The crystal's spins or orbitals distort it. The bulk structure given here averages that out, but the layer keeps it, and its strain and contacts are counted from the distorted crystal.", "The shortest contact between the crystal's layers is Br–Br.", "The layer was relaxed with about 14 Å of vacuum between its images, keeping its symmetry, and wasn't tested for distortions or unstable vibrations. Its cell is converged to about 0.3% by its stress, with any steps made between relaxations in fixed cells.", "The space group and the ground state are the bulk crystal's, as are the sizes of the errors in the later notes, though their warnings about the method hold for the layer too.", "The remaining notes are on the crystal's structure and ground state.", "Without a U, the gap in r²SCAN+rVV10 of a compound with moments on an open d shell can be several times too narrow.", "The magnetic orders were compared without spin–orbit coupling, which is strong on Ru, and can change which is lowest.", "r²SCAN+rVV10 can choose the wrong magnetic order, or give one to a crystal that really has none."], "caution": "Some of these results are doubtful; see the notes after them.", "structure": {"free_layer": {"layer_group_in_its_standard_setting": "p-1", "cell": {"a": 6.638, "b": 12.755, "gamma": 101.26}, "columns": ["element", "x", "y", "height_Å", "moment_within_its_sphere_μB"], "atoms": [["Tl", 0.0, 0.0, 0.0, 0.0], ["Tl", 0.5, 0.5, 0.0, 0.0], ["Ru", 0.25, 0.75, 0.0, 0.76], ["Ru", 0.75, 0.25, 0.0, -0.76], ["Br", 0.3398, 0.6302, -1.771, 0.02], ["Br", 0.8398, 0.1302, -1.771, -0.02], ["Br", 0.0997, 0.8512, -1.755, 0.01], ["Br", 0.5997, 0.3512, -1.755, -0.01], ["Br", 0.0827, 0.3715, -0.432, -0.05], ["Br", 0.5827, 0.8715, -0.432, 0.05], ["Br", 0.4173, 0.1285, 0.432, -0.05], ["Br", 0.9173, 0.6285, 0.432, 0.05], ["Br", 0.4003, 0.6488, 1.755, 0.01], ["Br", 0.9003, 0.1488, 1.755, -0.01], ["Br", 0.1602, 0.8698, 1.771, 0.02], ["Br", 0.6602, 0.3698, 1.771, -0.02]], "relaxed_in": "r²SCAN+rVV10"}, "bulk_crystal": {"cell": {"a": 6.693, "b": 10.969, "c": 6.665, "beta": 109.34}, "sites": [["Tl", "2a", 0, 0, 0], ["Ru", "2d", 0, 0.5, 0.5], ["Br", "4i", 0.2665, 0, 0.722], ["Br", "8j", 0.2235, 0.3387, 0.7304]], "relaxed_in": "r²SCAN+rVV10", "starting_structure": "a calculated one from the Alexandria database"}}, "values": {"exfoliation_energy_meV_per_Å2": 15.7, "exfoliation_energy_meV_per_atom": 82, "layer_band_gap_eV": 0.5, "layer_gap_is_direct": true, "layer_valence_top_at": "Γ", "layer_conduction_bottom_at": "Γ", "layer_band_gap_hse06_eV": 1.47, "layer_band_gap_with_spin_orbit_eV": 0.5, "layer_ionisation_energy_eV": 6.09, "layer_electron_affinity_eV": 5.59, "layer_magnetic_order": "antiferromagnetic", "layer_thickness_between_outermost_nuclei_Å": 3.54, "layer_strain_when_freed_percent": {"least": -1.8, "greatest": 0.4}, "layer_spacing_in_the_crystal_Å": 5.48, "shortest_contact_between_layers_Å": 3.68}, "ground_state": {"method": "r²SCAN+rVV10", "program": "dft", "energy_above_hull_meV_per_atom": 38, "magnetic_order": "antiferromagnetic"}, "notes_on_the_results": {"notes": ["Where the edges lie is less sure than the gap, since other valleys may come close.", "In HSE06, by the DFT code, at the same positions and without spin–orbit coupling, the layer's gap is 1.47 eV. The crystal's gap in HSE06 is 1.25 eV.", "In the DFT code's r²SCAN+rVV10, the layer's gap is 0.50 eV with spin–orbit coupling and 0.50 eV without. The gaps alone don't show whether it has inverted the bands. The run with the coupling was started with the spins along the layer's normal.", "The cell given is the layer's magnetic one, with 2 times the area of its chemical cell.", "The remaining notes are on the crystal's structure and ground state.", "In its magnetic order, a distortion strains the crystal by up to 0.7% and shifts atoms by up to 0.06 Å, which is averaged out in the structure that is given."]}, "run_times": {"this_property": ["r²SCAN+rVV10 single point, 7 runs (16 atoms, spin-polarised): from 9 s (15 k-points, cell with vacuum) to 37 s (105 k-points) on 16 vCPUs, summing to 2.8 min.", "r²SCAN+rVV10 relaxation in a fixed cell, 5 runs (16 atoms, 15 k-points, spin-polarised, cell with vacuum): from 32 s (4 steps) to 52 s (7 steps) on 16 vCPUs (Intel Xeon), summing to 3.3 min.", "r²SCAN+rVV10 single point with band energies, 5 runs (16 atoms, spin-polarised, cell with vacuum): from 36 s (8 k-points, bands at 12 k-points) to 2.3 min (15 k-points, bands at 88 k-points) on 16 vCPUs (Intel Xeon), summing to 7.3 min.", "HSE06 single point with band energies, 2 runs (16 atoms, spin-polarised): 50 s (4 k-points, bands at 1 k-point, cell with vacuum) and 93 s (24 k-points, bands at 7 k-points) on 32 vCPUs (Intel Xeon).", "r²SCAN+rVV10+SOC single point with band energies, 2 runs (16 atoms, 8 k-points, cell with vacuum): 95 s (with a search for the band edges over many further k-points) and 2.3 min (bands at 12 k-points) on 16 vCPUs (Intel Xeon).", "Together these used 5.9 vCPU-hours."]}}